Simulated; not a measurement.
{"formula": "BaHg2F6", "space_group": "P-31m", "property": "effective masses", "method": {"name": "r²SCAN without spin–orbit coupling or phonons, as the bare bands' conductivity masses, averaged over each edge's carriers at 300 K", "program": "The DFT code and BoltzTraP2 26.3.1", "known_error": "We have no test on bands as narrow as its holes', whose masses depend strongly on the functional, and whose real carriers often hop as small polarons, while in our tests the electrons' masses of 12 semiconductors were 8% off HSE06's."}, "notes": ["A carrier's mass is the harmonic mean over directions.", "The distance to the next band is the least at one k-point, among the states within 0.1 eV of the edge.", "Spin–orbit coupling on its heavy atoms can change the masses markedly.", "Coordinates of k are in the reciprocal axes of the conventional cell.", "The remaining notes are on the crystal's structure and ground state.", "The gap of a halide in r²SCAN is typically 25 to 35% too narrow, by our tests.", "With spin–orbit coupling a gap in r²SCAN is usually too narrow, so it needn't be nearer the real one than the gap without."], "structure": {"cell": {"a": 6.069, "c": 5.43}, "sites": [["Ba", "1a", 0, 0, 0], ["Hg", "2d", "1/3", "2/3", 0.5], ["F", "6k", 0.3507, 0, 0.2789]], "relaxed_in": "r²SCAN", "starting_structure": "a calculated one from the Alexandria database"}, "values": {"electron_mass_mₑ": 0.66, "electron_masses_by_direction_mₑ": {"in the ab plane": 0.6, "along c": 0.79}, "electron_density_of_states_mass_mₑ": 0.65, "effective_density_of_conduction_states_at_300_K_per_cm3": 1.3e+19, "conduction_bottom_at": "Γ", "distance_to_the_next_conduction_band_eV": 3.0, "hole_mass_mₑ": 8.7, "hole_masses_by_direction_mₑ": {"in the ab plane": 6.8, "along c": 20}, "hole_density_of_states_mass_mₑ": 11, "effective_density_of_valence_states_at_300_K_per_cm3": 9.7e+20, "valence_top_at": "near k = (0.67, −0.33, 0.12)", "distance_to_the_next_valence_band_eV": 0.05}, "ground_state": {"method": "r²SCAN", "program": "dft", "energy_above_hull_meV_per_atom": 75, "magnetic_order": "none"}, "run_times": {"this_property": ["r²SCAN single point with band energies, 3 runs (9 atoms, 80 k-points): from 3 s (bands at 1 k-point) to 12 s (bands at 52 k-points) on 4 vCPUs, summing to 24 s.", "r²SCAN single point with band energies, 3 runs (9 atoms, 80 k-points): from 6 s (bands at 148 k-points) to 25 s (bands at 320 k-points) on 16 vCPUs (Intel Xeon), summing to 42 s.", "BoltzTraP2, band interpolation and Boltzmann transport (9 atoms, 5 bands, 197 irreducible k-points): 7 s on 4 vCPUs (AMD EPYC).", "Together these used 13 vCPU-minutes."]}}